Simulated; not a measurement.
{"formula": "Ba4CrSn3O12", "space_group": "Im-3m", "property": "magnetocrystalline anisotropy and orbital moments", "method": {"name": "r²SCAN with spin–orbit coupling, by second variation with a local stand-in for r²SCAN's exchange–correlation kernel in the spins' response", "program": "dft", "known_error": "Our tests hardly cover such a crystal, and so don't give its error."}, "notes": ["These values belong to the calculated collinear order, which may well not be the real one, and another order would have others.", "The finest k-mesh has 512 points, with 152 empty bands and a smearing of 0.05 eV.", "By its cubic symmetry the crystal has no anisotropy of second order.", "The remaining notes are on the crystal's structure and ground state.", "r²SCAN+U can choose the wrong magnetic order, or give one to a crystal that really has none."], "caution": "Some of these results are doubtful; see the notes after them.", "values": {"anisotropy_constant_MJ_per_m3": null}, "structure": {"cell": {"a": 8.162}, "sites": [["Ba", "8c", 0.25, 0.25, 0.25], ["Cr", "2a", 0, 0, 0], ["Sn", "6b", 0, 0.5, 0.5], ["O", "12d", 0.25, 0, 0.5], ["O", "12e", 0.2418, 0, 0]], "relaxed_in": "r²SCAN+U (U = 1 eV on Cr)", "starting_structure": "a calculated one from the Alexandria database"}, "ground_state": {"method": "r²SCAN+U", "program": "dft", "energy_above_hull_meV_per_atom": 47, "magnetic_order": "ferromagnetic", "kind_of_order_is_decided_in_this_method": false}, "notes_on_the_results": {"notes": ["The cell in which it was calculated lacks the crystal's cubic symmetry, so the constant below is only that cell's error, and isn't given as a value.", "These values may be far off, even in sign, since it is an insulator whose Cr has 2 of one spin's d orbitals, and none of the other's, over 80% full.", "Spin–orbit coupling is added to the collinear state by second variation. In r²SCAN the spin moments within atomic spheres are Cr 1.74 μB. This calculation leaves out the U, so its moments and gap differ from the ground state's. The net spin moment gives μ₀M = 0.09 T. Without spin–orbit coupling, and on a rough k-mesh, the gap is about 0.4 eV.", "The spins come out lying in the plane at right angles to [111]. Along [111] they cost 0.099 meV per magnetic atom more, so K = −0.058 MJ/m³. In our tests on insulators semilocal functionals have missed by as much as this K, so which direction is easiest is in some doubt. The order has less symmetry than the crystal, and these directions are for one of its domains.", "In meV per magnetic atom, the energy along [1 −1 0] less that along [111] is made of −0.099 from spin–orbit coupling in second variation and +0.000 from the dipolar fields of every atom's moment, an anion's too (without a sample's shape). Half the change in each element's spin–orbit energy is Ba +0.078, Cr −0.158, Sn −0.001, O −0.021. That splits what two elements cause together equally between them, and would add up to the first part if second order were exact.", "Orbital moments within atomic spheres, in second variation, with the spins along [111] and then along [1 −1 0], and positive where parallel to the atom's spin: Cr −0.028 and −0.038 μB.", "The anisotropy field 2|K|/M would be 1.71 T, but no field, magnetic hardness or energy product is given as a value where μ₀M is under 0.2 T.", "The DFT code's own check of how the spins respond is poor here, so second variation may be far off a self-consistent result.", "The remaining notes are on the crystal's structure and ground state.", "The magnetic order is undecided, since the lowest states are too close to rank with confidence. The spins lie 7.1 Å or more apart and hardly couple, so they would be paramagnetic at all but the lowest temperatures.", "The gap depends on the order: in r²SCAN+U and on the same k-points, another state, with opposed spins and no net moment, has a gap that is 0.21 eV wider.", "In our tests on oxides of tetravalent or pentavalent Cr, so narrow a gap in r²SCAN with a U was typically a quarter of HSE06's. So it may be several times too narrow, though the only one that we could set against measurement was too wide."]}, "run_times": {"this_property": ["r²SCAN single point with force-theorem magnetic anisotropy, 2 runs (20 atoms, 4×4×4 k-mesh, spin-polarised): 46 s and 82 s (8×8×8 k-mesh for the non-self-consistent bands) on 16 vCPUs.", "pymatgen, Ewald sums of magnetic dipoles: 1 s on 4 vCPUs (AMD EPYC).", "Together these used 34 vCPU-minutes."]}}